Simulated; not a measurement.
{"formula": "YCrIrO6", "space_group": "P-31c", "property": "phonon spectrum", "method": {"name": "harmonic phonons by finite displacements in r²SCAN+U", "program": "The DFT code for the forces and phonopy 4.13 for the interpolation, with our own scripts for the force constants and sums", "known_error": "In our tests of r²SCAN on magnetic insulators, mostly with a U, the highest optical frequency at Γ, without any longitudinal shift, was typically 1% from the measured one and at worst 35% (17 crystals), and the entropy, which lacks the spins' part, up to 22% too low (4)."}, "notes": ["The force constants are from frozen waves at 4 distinct wavevectors, on a superlattice that is at least 10 Å across.", "The LO–TO splitting is from Born charges and ε∞ found by perturbation theory with PBEsol+U, on the crystal as relaxed in PBEsol+U, with a U of 2.8 eV on Cr and 2.5 eV on Ir, so the longitudinal modes and the highest frequency are less sure than the rest.", "The sums over the modes are given whether or not the crystal survives to each temperature, and leave out anharmonicity, thermal expansion and the spins' part.", "An instability between the calculated wavevectors could be missed, as could a weak one to a uniform strain.", "The Debye temperature is that of a Debye spectrum with the same mean frequency, and can lie far from the usual one, which rests on the sound waves.", "The dispersion's lines are in the reciprocal axes of the conventional cell, and run from Γ up to the wave that doubles the primitive cell. A point with * is interpolated, which is least sure for the lowest branches, and can make a real mode imaginary. At ζ = 0 the longitudinal modes have their shift for that direction.", "The values leave out spin–orbit coupling.", "The remaining notes are on the crystal's structure and ground state.", "The magnetic orders were compared without spin–orbit coupling, which is strong on Ir, and can change which is lowest.", "r²SCAN+U can choose the wrong magnetic order, or give one to a crystal that really has none."], "caution": "The crystal's structure or ground state is in some doubt; see the notes after the results.", "structure": {"cell": {"a": 5.083, "c": 9.688}, "sites": [["Y", "2b", 0, 0, 0], ["Cr", "2c", "1/3", "2/3", 0.25], ["Ir", "2d", "2/3", "1/3", 0.25], ["O", "12i", 0.0027, 0.3631, 0.6405]], "relaxed_in": "r²SCAN+U (U = 1 eV on Cr)", "starting_structure": "a calculated one from the Open Quantum Materials Database"}, "values": {"has_imaginary_modes": false, "highest_frequency_cm-1": 717, "optical_frequencies_at_gamma_cm-1": [92, 92, 118, 132, 132, 142, 164, 164, 202, 209, 215, 215, 219, 245, 245, 286, 304, 304, 319, 320, 320, 335, 335, 348, 349, 349, 379, 456, 460, 460, 476, 476, 483, 486, 486, 503, 503, 528, 528, 564, 570, 570, 585, 585, 599, 599, 600, 600, 686, 711, 717], "frequencies_at_zone_boundary_cm-1": {"M": [53, 82, 83, 112, 112, 118, 127, 140, 146, 152, 158, 160, 186, 192, 229, 241, 241, 250, 279, 280, 281, 293, 305, 311, 319, 323, 333, 341, 371, 372, 461, 462, 472, 474, 475, 476, 485, 489, 501, 501, 503, 504, 574, 575, 585, 590, 605, 611, 634, 637, 670, 670, 672, 702], "A": [57, 57, 57, 57, 83, 83, 152, 152, 152, 152, 196, 196, 220, 220, 230, 230, 230, 230, 306, 306, 311, 311, 311, 311, 344, 344, 344, 344, 369, 369, 465, 465, 465, 465, 485, 485, 497, 497, 497, 497, 528, 528, 578, 578, 578, 578, 599, 599, 599, 599, 680, 680, 715, 715], "L": [83, 83, 87, 87, 122, 122, 130, 130, 144, 144, 168, 168, 179, 179, 231, 231, 250, 250, 280, 280, 289, 289, 309, 309, 324, 324, 330, 330, 372, 372, 463, 463, 470, 470, 475, 475, 496, 496, 497, 497, 502, 502, 575, 575, 585, 585, 607, 607, 635, 635, 667, 667, 691, 691]}, "dispersion_cm-1": {"(ζ, 0, 0)": {"ζ = 0": [0, 0, 0, 92, 92, 118, 132, 134, 142, 164, 177, 202, 209, 215, 215, 219, 245, 245, 286, 304, 308, 319, 320, 320, 335, 341, 348, 349, 349, 379, 456, 460, 476, 476, 479, 483, 486, 494, 503, 503, 528, 528, 564, 570, 584, 585, 599, 599, 600, 600, 627, 686, 711, 717], "ζ = 1/4*": [51, 69, 79, 96, 100, 113, 135, 142, 143, 147, 159, 185, 195, 201, 223, 225, 245, 248, 282, 292, 296, 301, 315, 323, 326, 328, 335, 343, 369, 376, 460, 465, 466, 473, 476, 479, 490, 495, 502, 503, 510, 516, 567, 573, 592, 594, 598, 605, 611, 623, 641, 679, 687, 713], "ζ = 1/2": [53, 82, 83, 112, 112, 118, 127, 140, 146, 152, 158, 160, 186, 192, 229, 241, 241, 250, 279, 280, 281, 293, 305, 311, 319, 323, 333, 341, 371, 372, 461, 462, 472, 474, 475, 476, 485, 489, 501, 501, 503, 504, 574, 575, 585, 590, 605, 611, 634, 637, 670, 670, 672, 702]}, "(ζ, ζ, 0)": {"ζ = 0": [0, 0, 0, 92, 92, 118, 132, 134, 142, 164, 177, 202, 209, 215, 215, 219, 245, 245, 286, 304, 308, 319, 320, 320, 335, 341, 348, 349, 349, 379, 456, 460, 476, 476, 479, 483, 486, 494, 503, 503, 528, 528, 564, 570, 584, 585, 599, 599, 600, 600, 627, 686, 711, 717], "ζ = 1/3*": [91, 91, 111, 111, 118, 118, 119, 123, 143, 143, 154, 156, 197, 197, 205, 214, 244, 244, 286, 286, 302, 306, 306, 308, 319, 319, 333, 333, 366, 369, 459, 465, 465, 467, 474, 474, 488, 494, 494, 502, 502, 503, 575, 575, 577, 595, 605, 605, 646, 646, 672, 675, 675, 691], "ζ = 1/2": [53, 82, 83, 112, 112, 118, 127, 140, 146, 152, 158, 160, 186, 192, 229, 241, 241, 250, 279, 280, 281, 293, 305, 311, 319, 323, 333, 341, 371, 372, 461, 462, 472, 474, 475, 476, 485, 489, 501, 501, 503, 504, 574, 575, 585, 590, 605, 611, 634, 637, 670, 670, 672, 702]}, "(0, 0, ζ)": {"ζ = 0": [0, 0, 0, 92, 92, 118, 132, 132, 164, 164, 186, 207, 209, 215, 215, 219, 245, 245, 304, 304, 304, 319, 320, 320, 335, 335, 348, 349, 349, 379, 460, 460, 476, 476, 483, 486, 486, 488, 503, 503, 528, 528, 570, 570, 585, 585, 599, 599, 600, 600, 650, 686, 711, 717], "ζ = 1/4*": [30, 30, 46, 81, 81, 109, 140, 140, 161, 161, 190, 202, 211, 219, 219, 224, 241, 241, 304, 306, 306, 312, 317, 317, 338, 338, 348, 348, 356, 377, 461, 461, 471, 471, 483, 487, 491, 491, 501, 501, 527, 528, 573, 573, 583, 583, 599, 599, 600, 600, 661, 687, 712, 717], "ζ = 1/2": [57, 57, 57, 57, 83, 83, 152, 152, 152, 152, 196, 196, 220, 220, 230, 230, 230, 230, 306, 306, 311, 311, 311, 311, 344, 344, 344, 344, 369, 369, 465, 465, 465, 465, 485, 485, 497, 497, 497, 497, 528, 528, 578, 578, 578, 578, 599, 599, 599, 599, 680, 680, 715, 715]}}, "density_of_states": {"bin_width_cm-1": 40, "percent_of_modes": [0, 3, 7, 9, 6, 5, 4, 10, 7, 4, 0, 10, 12, 0, 8, 6, 4, 3]}, "mean_frequency_cm-1": 370, "mean_frequency_by_element_cm-1": {"Y": 156, "Cr": 296, "Ir": 196, "O": 446}, "debye_temperature_of_the_mean_frequency_K": 709, "widest_gap_cm-1": 77, "branch_groups": [{"branches": 18, "range_cm-1": [0, 258], "kinetic_energy_percent": {"Y": 31, "O": 29, "Ir": 26, "Cr": 14}}, {"branches": 12, "range_cm-1": [275, 379], "kinetic_energy_percent": {"O": 73, "Cr": 18}}, {"branches": 12, "range_cm-1": [456, 528], "kinetic_energy_percent": {"O": 90}}, {"branches": 12, "range_cm-1": [564, 717], "kinetic_energy_percent": {"O": 94}}], "zero_point_energy_meV_per_atom": 68.7, "vibrational_free_energy_meV_per_atom": {"50 K": 69, "100 K": 67, "200 K": 59, "298 K": 43, "600 K": -39, "1000 K": -204}, "vibrational_entropy_J_per_K_mol_atoms": {"50 K": 1.1, "100 K": 4.3, "200 K": 11.7, "298 K": 18.4, "600 K": 33.3, "1000 K": 45.4}, "isochoric_heat_capacity_J_per_K_mol_atoms": {"50 K": 2.6, "100 K": 7.1, "200 K": 14.5, "298 K": 18.8, "600 K": 23.0, "1000 K": 24.2}, "isochoric_specific_heat_at_298_K_J_per_g_K": 0.393, "mean_on_site_force_constant_N_per_m": {"Y": 149, "Cr": 322, "Ir": 717, "O": 212}, "rms_displacement_along_one_axis_at_298_K_Å": {"Y": 0.074, "Cr": 0.065, "Ir": 0.058, "O": 0.08}, "rms_displacement_along_one_axis_at_0_K_Å": {"Y": 0.038, "Cr": 0.038, "Ir": 0.027, "O": 0.055}, "rms_displacement_by_axis_at_298_K_Å": {"Y": {"c": 0.065, "perpendicular to c": 0.078}, "Cr": {"c": 0.071, "perpendicular to c": 0.062}, "Ir": {"c": 0.064, "perpendicular to c": 0.055}, "O": {"c": 0.085, "perpendicular to c": 0.077}}}, "ground_state": {"method": "r²SCAN+U", "program": "dft", "energy_above_hull_meV_per_atom": 46, "magnetic_order": "antiferromagnetic"}, "notes_on_the_results": {"notes": ["The optical frequencies at Γ are without the shift of the longitudinal modes, which takes none above the highest.", "The zone's boundary is listed only where a wave doubles the cell. The softest mode there has 45% of its kinetic energy on Y, 35% on Ir and 12% on O. Y moves furthest.", "The forces are those of its calculated antiferromagnetic order at 0 K.", "The remaining notes are on the crystal's structure and ground state.", "The crystal has moments on Ir, which has no U, and in our tests on such compounds the gap in r²SCAN+U was typically a third of HSE06's."]}, "run_times": {"this_property": ["r²SCAN+U single point, 48 runs (spin-polarised): from 30 s (18 atoms, 384 k-points) to 3.9 min (36 atoms, 192 k-points) on 16 vCPUs (AMD EPYC), summing to 1.7 h.", "PBEsol+U single point, 13 runs (18 atoms, spin-polarised): from 7 s to 32 s (both of those: 48 k-points) on 4 vCPUs (AMD EPYC), summing to 4.0 min.", "PBEsol+U search for the lowest filling of the orbitals, 2 runs (18 atoms, spin-polarised, light settings): 9 s (12 k-points) and 9 s (18 k-points) on 4 vCPUs (AMD EPYC).", "PBEsol+U relaxation (18 atoms, 108 k-points, spin-polarised, 5 steps): 12 s on 16 vCPUs (AMD EPYC).", "PBEsol+U single point with band energies, 3 runs (18 atoms, 256 k-points, spin-polarised): from 14 s (bands at 20 k-points) to 18 s (bands at 73 k-points) on 16 vCPUs (AMD EPYC), summing to 46 s.", "PBEsol+U DFPT permittivity and Born charges with their ground state (18 atoms, 256 k-points, further k-points of its own for the field's response, spin-polarised): 62 s on 16 vCPUs (AMD EPYC).", "phonopy, phonon spectrum and thermal properties from given force constants (18 atoms): 16 s on 4 vCPUs (Intel Xeon).", "phonopy, phonon density of states from given force constants (18 atoms): 6 s on 4 vCPUs (Intel Xeon).", "phonopy, phonon dispersion from given force constants (18 atoms): 2 s on 4 vCPUs (Intel Xeon).", "Together these used 29 vCPU-hours."]}}